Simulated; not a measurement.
{"formula": "Co5Ga", "space_group": "Cmmm", "property": "magnetic ground state among collinear orders", "method": {"name": "r²SCAN", "program": "dft", "known_error": "On metals of V to Ni other than oxides and halides in our tests, it told rightly whether a magnet has a net moment or is an antiferromagnet in 82 of 96, made strong magnets' net moments 14% too large on average, and gave moments to 13 of 22 that have no magnetic order. Its competing phases and elements may have used any of our builds. Put on one zero, their energies agreed within 0.13 meV per atom in nine of ten, but about one magnetic run in fifty ended in another state."}, "notes": ["The moments are spins alone, and a site's is that within a sphere whose radius is about 0.4 of its atom's shortest bond.", "A label such as Co1 counts that element's sites, in the structure's order.", "Moments that are too large can reverse the polarisation's sign, as they do in iron.", "r²SCAN puts the magnetic metals Cr, Fe and Co too low in energy beside many of their compounds, so one that has been made can seem unstable, most of all where that element is among its competing phases.", "In our tests r²SCAN made most magnetic metals' net moments too large, a few by over half. A weak moment can be several times too large, and even a large one may not be real."], "caution": "Some of these results are doubtful; see the notes after them.", "structure": {"cell": {"a": 3.984, "b": 8.601, "c": 3.975}, "sites": [["Co", "2a", 0, 0, 0], ["Co", "4i", 0, 0.3287, 0], ["Co", "4j", 0, 0.17, 0.5], ["Ga", "2c", 0.5, 0, 0.5]], "relaxed_in": "r²SCAN", "starting_structure": "a calculated one from the Alexandria database"}, "values": {"magnetic_order": "ferromagnetic", "kind_of_order_is_decided_in_this_method": true, "net_moment_μB_per_formula_unit": 9.07, "magnetisation_T": 1.55, "site_moments_μB": {"Co1": 2.08, "Co2": 1.88, "Co3": 1.88, "Ga": -0.04}, "spin_polarisation_at_fermi_level_percent": -71, "list_of_orders": [{"order": "parallel spins", "energy_meV_per_magnetic_atom": 0}, {"order": "spins opposed in none of the Co3–Co3 pairs at 2.42 Å, none of the Co2–Co3 pairs at 2.44 Å, all of the Co1–Co2 pairs at 2.54 Å and none of the Co2–Co2 pairs at 3.59 Å", "energy_meV_per_magnetic_atom": 99}, {"order": "spins opposed in none of the Co3–Co3 pairs at 2.42 Å, half of the Co2–Co3 pairs at 2.44 Å, none of the Co1–Co2 pairs at 2.54 Å and 2/5 of the Co2–Co2 pairs at 3.59 Å", "energy_meV_per_magnetic_atom": 133}, {"order": "spins opposed in all of the Co3–Co3 pairs at 2.42 Å, all of the Co2–Co3 pairs at 2.44 Å, none of the Co1–Co2 pairs at 2.54 Å and none of the Co2–Co2 pairs at 3.59 Å", "energy_meV_per_magnetic_atom": 162}]}, "ground_state": {"method": "r²SCAN", "program": "dft", "energy_above_hull_meV_per_atom": 20}, "notes_on_the_results": {"notes": ["By their coarse meshes of k-points, the list's energies can be several meV off.", "The polarisation is averaged over about 0.1 eV, and is negative since it favours the minority spin.", "The crystal's relaxation moved far from the starting structure.", "This is the lowest state found from 34 collinear starts. The list's distances and energies, per Co, are from rougher runs with fewer k-points, on the structure to which parallel spins first relaxed. The list leaves out further states, from +135 up."]}}